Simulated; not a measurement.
{"formula": "NiAsTe", "space_group": "P2_1/c", "property": "Bader charges", "method": {"name": "r²SCAN, with Bader's analysis of the density", "program": "our DFT code", "known_error": "In our tests on over 100 crystals, our DFT code's and VASP's mean charges of an element differed by 0.01 e in the median, and by about 0.3 e at most, in perchlorates, where our DFT code's match a calculation with all the electrons."}, "notes": ["A Bader charge is not an oxidation state: in a salt it's usually smaller, and in an alloy it also counts how the atoms share the space.", "Our own script averages the atoms' charges, and gives any maximum of the density on a bond between two like atoms of a non-metal or metalloid to those atoms.", "Electrons between the atoms, as in an electride, count as an atom's unless the density has a maximum there.", "The values leave out spin–orbit coupling."], "structure": {"cell": {"a": 6.338, "b": 6.064, "c": 6.32, "beta": 105.99}, "sites": [["Ni", "4e", 0.234, 0.0137, 0.2475], ["As", "4e", 0.1314, 0.1347, 0.8677], ["Te", "4e", 0.3491, 0.6281, 0.152]], "relaxed_in": "r²SCAN", "starting_structure": "a calculated one from the Alexandria database"}, "values": {"mean_charges_e": {"Ni": 0.11, "As": -0.07, "Te": -0.03}, "mean_basin_volumes_Å3": {"Ni": 12.3, "As": 20.2, "Te": 25.9}}, "ground_state": {"method": "r²SCAN", "program": "our DFT code", "energy_above_hull_meV_per_atom": 47, "magnetic_order": "none"}, "run_times": {"this_property": ["Our DFT code, r²SCAN single point with Bader charges (12 atoms, 392 k-points): 19 s on 16 vCPUs (AMD EPYC)."]}}